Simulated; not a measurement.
{"material": "amorphous SiO₂/largely crystalline HfO₂ with an oxide layer of 75% Ac and 25% Pm", "family": "dipole layers between amorphous silica and largely crystalline hafnia", "design": {"dopant": "Ac", "codopant": "Pm", "share": 25}, "added_cations_1e14_per_cm2": {"Ac": 5.44, "Pm": 1.81}, "method": "Learned potentials made this structure. NEP89 quenched the two films, and PET-MAD relaxed them, and then, with every mass set to 25 u, melted the middle of the stack at 5000 K, held it at 3200 K for 4.5 ps, cooled it to 1400 K in 9 ps and then to 100 K, and relaxed it. r²SCAN in our DFT code at 500 eV (PAW, Γ point, dipole correction) then relaxed it for up to 12 steps, towards 0.12 eV/Å. Atoms tagged 0 stayed where the potentials put them, and those tagged 2 moved as one body. The undoped stacks' and crystalline oxides' values were calculated beforehand in our DFT code, with the same PAW files. A threshold shift is the vacuum step of a blank, which is the same stack with a layer of HfO₂, less this stack's. The learned potential is poor for open 4f shells, so it melted La in place of Pm, and only the DFT relaxation tells the two apart. There Pm is trivalent, with its 4f electrons held in the core, so their levels are left out of the gap.", "check_against_measurements": "This method missed its check: for six elements, differences between mean shifts were 0.32 V off, where 0.25 was allowed and predicting no change gives 0.44. That supports a large change's direction, and not its size. The other quantities are unchecked. No measured shift was compared for Ac. No measured shift was compared for Pm.", "limits": "There is no silicon channel, gate metal or fixed charge, and the layer was put at the interface by hand. The potentials have no explicit long-range electrostatics. PET-MAD's energies favour large dipoles more than r²SCAN's do, so it probably exaggerates differences between layers. The slab's free faces can set its gap. The melt's height is fixed by an assumed volume for each oxide, which the added thickness mostly repeats.", "note": "This is one small glass. Its step scatters from glass to glass by 0.6 to 1.2 V, depending on the layer, so only the mean of many is a prediction. A state's shares are as our DFT code divides it among the atoms, and another division would give other shares.", "caution": "Some of these results are doubtful; see the notes after them.", "zero_of_the_shifts": "The blank only adds HfO₂ to HfO₂, which should shift nothing, yet its vacuum step lies 0.26 ± 0.05 V from that of the stack with no layer, for an unknown cause. So the zero of these shifts is unsure by about that much, and those from the blank were mostly more negative than the measured ones.", "threshold_shift_of_all_cells_V": {"mean": -0.536, "standard_error": 0.059, "cells": 127, "mean_from_the_stack_with_no_layer": -0.267}, "r2SCAN": {"vacuum_step_hafnia_less_silica_eV": -1.757, "slab_gap_eV": 3.719, "highest_filled_state_shares": {"Si": 0.02, "O": 0.95, "Hf": 0.0, "Pm": 0.0, "Ac": 0.03}, "lowest_empty_state_shares": {"Si": 0.0, "O": 0.4, "Hf": 0.6, "Pm": 0.0, "Ac": 0.0}, "threshold_shift_V": 0.352, "largest_force_left_eV_per_angstrom": 0.11, "dopants": {"Ac": {"effective_coordination_number": 5.63, "oxygen_bond_angstrom": 2.529, "share_of_its_oxygens_on_Si": 0.59, "share_of_its_oxygens_on_Hf": 0.45}, "Pm": {"effective_coordination_number": 6.65, "oxygen_bond_angstrom": 2.451, "share_of_its_oxygens_on_Si": 0.64, "share_of_its_oxygens_on_Hf": 0.43}}, "Si_O_Si_bridges": 39, "oxygens_on_one_Si": 18, "O_O_bonds": 0}, "structure_from_the_learned_potentials": {"cell_angstrom": [10.5, 10.5, 30.0], "elements": "Si O Si O O Si Si O Si O O O O Si O Si O O O O Si O Si O O Si Si Si O O O O Si O O Si O O O Si O O O Si O Si O O O O O O O Si Si O O O O O O O Si Si Si O Si O O Si O O O Hf O O O Hf Hf O Hf O O O O O O O O O O Hf O O O Hf O O O Hf O O O O O Hf O O O Hf O Hf O Hf Hf O Hf O O O O O Hf Hf O Hf Hf O O O Hf O Hf Hf O O Hf O O O Hf O Hf Hf Pm O O Ac Ac Ac Ac O O O Ac O O Pm O O O O O Ac", "tags": "00001100011011111111101000011110101011010100110101001100111000000000110012211121221212212221111111212211222122122122121112221111221221122122211111111111111111111111", "positions_angstrom": [[4.75, 7.036, 8.78], [2.42, 5.132, 6.034], [0.911, 1.338, 6.299], [9.968, 1.146, 5.53], [6.358, 7.232, 14.957], [7.368, 5.646, 9.464], [4.015, 5.354, 6.412], [6.361, 6.863, 8.99], [9.177, 10.267, 5.963], [10.334, 8.124, 10.137], [4.63, 4.35, 19.722], [8.077, 5.046, 8.133], [1.084, 1.82, 15.764], [4.824, 6.701, 14.794], [6.893, 4.473, 10.435], [2.162, 10.318, 12.639], [1.505, 3.8, 14.099], [8.602, 7.979, 12.438], [4.505, 0.281, 9.375], [2.158, 8.956, 9.302], [1.503, 4.634, 9.58], [4.184, 5.686, 8.021], [3.573, 9.501, 9.91], [8.884, 2.545, 8.245], [4.571, 6.675, 5.624], [6.017, 2.934, 6.387], [1.333, 4.062, 6.628], [7.99, 0.285, 10.664], [1.773, 6.177, 18.716], [8.41, 0.593, 12.253], [4.341, 7.979, 10.145], [9.097, 10.41, 7.603], [1.23, 2.222, 14.197], [2.568, 8.235, 5.643], [7.23, 9.407, 10.648], [8.727, 3.839, 7.272], [2.64, 9.131, 13.628], [6.93, 1.364, 9.994], [7.56, 3.459, 6.183], [9.524, 7.277, 11.279], [10.188, 4.301, 6.635], [0.572, 10.197, 12.278], [1.618, 2.688, 5.793], [0.97, 7.788, 8.996], [1.367, 6.254, 9.174], [2.389, 8.457, 15.097], [4.386, 8.223, 7.72], [2.314, 1.266, 13.394], [6.209, 0.022, 7.639], [9.446, 0.684, 10.005], [0.701, 8.116, 7.461], [10.209, 9.089, 5.443], [0.154, 4.085, 10.282], [6.668, 0.945, 15.724], [6.171, 10.5, 6.009], [0.667, 1.459, 7.899], [8.555, 6.299, 10.416], [6.614, 10.131, 14.724], [2.691, 4.626, 10.67], [5.818, 1.536, 5.548], [7.659, 10.104, 5.433], [1.819, 3.884, 8.15], [4.148, 8.184, 6.097], [5.887, 1.155, 8.749], [1.2, 8.951, 6.157], [4.926, 4.071, 5.995], [9.696, 1.158, 8.489], [5.078, 9.391, 5.508], [10.492, 6.346, 12.232], [9.799, 0.326, 13.12], [1.77, 10.483, 6.169], [5.759, 2.565, 7.958], [9.567, 5.358, 16.093], [4.377, 2.517, 24.142], [0.376, 9.521, 22.554], [6.533, 2.498, 18.855], [1.725, 7.768, 20.887], [5.301, 9.618, 20.412], [7.042, 7.767, 23.04], [7.361, 6.087, 19.117], [4.379, 6.016, 24.141], [3.233, 0.768, 24.564], [9.813, 7.587, 20.215], [5.676, 7.766, 24.512], [9.914, 4.669, 19.414], [0.378, 6.019, 22.554], [5.627, 9.52, 22.556], [4.409, 5.39, 15.626], [0.424, 4.267, 24.509], [8.152, 2.517, 22.751], [8.155, 6.018, 22.749], [8.188, 7.954, 19.18], [6.884, 4.256, 20.888], [5.243, 0.803, 16.511], [1.525, 4.196, 20.918], [5.689, 6.112, 20.377], [6.771, 9.517, 19.0], [6.753, 0.759, 20.884], [8.483, 4.268, 24.562], [8.012, 4.063, 18.922], [5.624, 2.519, 22.555], [3.235, 7.768, 24.563], [1.045, 2.148, 18.55], [1.586, 9.313, 18.794], [0.373, 2.516, 22.551], [9.628, 2.516, 24.139], [3.232, 4.268, 24.567], [1.229, 0.767, 20.905], [5.674, 4.266, 24.511], [9.631, 9.517, 24.142], [3.333, 3.385, 17.355], [9.628, 6.016, 24.139], [0.426, 0.769, 24.511], [8.005, 4.058, 15.701], [1.792, 4.268, 23.038], [2.905, 9.518, 22.752], [0.397, 2.561, 20.352], [5.627, 6.017, 22.554], [4.292, 0.967, 20.112], [9.621, 9.948, 14.453], [4.259, 9.29, 18.549], [8.485, 0.77, 24.566], [4.379, 9.518, 24.141], [7.042, 0.768, 23.041], [4.645, 6.576, 18.404], [0.461, 9.434, 20.406], [4.709, 4.734, 17.533], [8.943, 2.307, 19.917], [2.902, 2.518, 22.753], [2.906, 6.017, 22.752], [5.376, 2.624, 20.49], [5.675, 0.769, 24.513], [1.791, 0.767, 23.037], [3.006, 7.778, 19.134], [8.939, 3.164, 17.302], [8.153, 9.518, 22.758], [1.793, 7.768, 23.038], [9.354, 10.045, 19.297], [8.484, 7.765, 24.566], [0.426, 7.769, 24.51], [7.041, 4.268, 23.038], [8.279, 4.877, 13.854], [0.628, 5.962, 20.363], [7.768, 0.872, 19.087], [6.021, 8.832, 16.774], [3.186, 10.103, 11.403], [7.743, 0.54, 16.981], [0.916, 4.132, 17.063], [3.138, 0.929, 17.723], [10.198, 10.343, 16.726], [6.312, 8.68, 12.667], [4.332, 7.763, 20.664], [1.377, 7.209, 14.884], [1.949, 9.569, 16.154], [2.304, 5.596, 12.685], [6.853, 7.849, 20.891], [8.47, 8.213, 17.229], [9.44, 6.981, 14.554], [7.165, 2.318, 15.064], [10.258, 1.893, 13.46], [4.47, 6.709, 13.229], [6.684, 4.534, 17.14], [3.925, 7.937, 15.528], [8.814, 3.884, 11.693]]}, "structure_after_r2SCAN": {"cell_angstrom": [10.5, 10.5, 30.0], "elements": "Si O Si O O Si Si O Si O O O O Si O Si O O O O Si O Si O O Si Si Si O O O O Si O O Si O O O Si O O O Si O Si O O O O O O O Si Si O O O O O O O Si Si Si O Si O O Si O O O Hf O O O Hf Hf O Hf O O O O O O O O O O Hf O O O Hf O O O Hf O O O O O Hf O O O Hf O Hf O Hf Hf O Hf O O O O O Hf Hf O Hf Hf O O O Hf O Hf Hf O O Hf O O O Hf O Hf Hf Pm O O Ac Ac Ac Ac O O O Ac O O Pm O O O O O Ac", "tags": "00001100011011111111101000011110101011010100110101001100111000000000110012211121221212212221111111212211222122122122121112221111221221122122211111111111111111111111", "positions_angstrom": [[4.75, 7.036, 8.78], [2.42, 5.132, 6.034], [0.911, 1.338, 6.299], [9.968, 1.146, 5.53], [6.434, 7.189, 14.825], [7.35, 5.631, 9.455], [4.015, 5.354, 6.412], [6.361, 6.863, 8.99], [9.177, 10.267, 5.963], [10.273, 8.105, 10.057], [4.724, 4.322, 19.419], [8.077, 5.046, 8.133], [1.141, 1.674, 15.633], [4.919, 6.662, 14.588], [6.786, 4.476, 10.383], [2.145, 10.176, 12.505], [1.438, 3.636, 13.968], [8.552, 7.895, 12.321], [4.496, 0.295, 9.326], [2.152, 8.96, 9.293], [1.529, 4.634, 9.578], [4.184, 5.686, 8.021], [3.588, 9.499, 9.852], [8.884, 2.545, 8.245], [4.571, 6.675, 5.624], [6.017, 2.934, 6.387], [1.333, 4.062, 6.628], [8.005, 0.189, 10.565], [1.881, 6.151, 18.376], [8.384, 0.373, 12.175], [4.352, 7.987, 10.12], [9.097, 10.41, 7.603], [1.209, 2.05, 14.065], [2.568, 8.235, 5.643], [7.285, 9.314, 10.377], [8.727, 3.839, 7.272], [2.529, 8.88, 13.398], [6.94, 1.335, 9.996], [7.56, 3.459, 6.183], [9.537, 7.212, 11.216], [10.188, 4.301, 6.635], [0.577, 10.093, 12.054], [1.618, 2.688, 5.793], [0.97, 7.788, 8.996], [1.396, 6.262, 9.181], [2.426, 8.298, 14.926], [4.386, 8.223, 7.72], [2.306, 1.095, 13.297], [6.209, 0.022, 7.639], [9.461, 0.721, 10.006], [0.701, 8.116, 7.461], [10.209, 9.089, 5.443], [0.196, 4.076, 10.292], [6.731, 0.925, 15.411], [6.171, 10.5, 6.009], [0.667, 1.459, 7.899], [8.604, 6.166, 10.391], [6.655, 10.078, 14.466], [2.765, 4.591, 10.594], [5.818, 1.536, 5.548], [7.659, 10.104, 5.433], [1.819, 3.884, 8.15], [4.148, 8.184, 6.097], [5.887, 1.155, 8.749], [1.2, 8.951, 6.157], [4.926, 4.071, 5.995], [9.696, 1.158, 8.489], [5.078, 9.391, 5.508], [10.602, 6.455, 12.2], [9.806, 0.097, 12.972], [1.77, 10.483, 6.169], [5.759, 2.565, 7.958], [9.518, 5.387, 15.91], [4.468, 2.495, 23.799], [0.468, 9.499, 22.211], [6.621, 2.462, 18.525], [1.832, 7.741, 20.558], [5.393, 9.589, 20.057], [7.134, 7.745, 22.696], [7.466, 6.049, 18.802], [4.471, 5.994, 23.798], [3.325, 0.746, 24.221], [9.925, 7.546, 19.841], [5.767, 7.744, 24.168], [10.02, 4.612, 19.122], [0.47, 5.997, 22.21], [5.719, 9.498, 22.212], [4.434, 5.326, 15.334], [0.515, 4.245, 24.165], [8.244, 2.495, 22.407], [8.247, 5.996, 22.405], [8.276, 7.925, 18.834], [6.974, 4.222, 20.564], [5.319, 0.768, 16.217], [1.637, 4.191, 20.606], [5.785, 6.085, 20.018], [6.851, 9.48, 18.643], [6.855, 0.723, 20.554], [8.575, 4.245, 24.218], [8.124, 4.025, 18.572], [5.716, 2.496, 22.212], [3.327, 7.746, 24.22], [1.145, 2.176, 18.269], [1.674, 9.29, 18.488], [0.465, 2.494, 22.208], [9.72, 2.494, 23.795], [3.324, 4.246, 24.223], [1.301, 0.747, 20.582], [5.766, 4.244, 24.168], [9.723, 9.494, 23.799], [3.402, 3.355, 17.044], [9.719, 5.994, 23.796], [0.518, 0.746, 24.168], [8.06, 4.042, 15.413], [1.883, 4.246, 22.695], [2.997, 9.496, 22.408], [0.472, 2.573, 20.012], [5.719, 5.995, 22.211], [4.395, 0.926, 19.808], [9.714, 9.613, 14.244], [4.368, 9.248, 18.202], [8.577, 0.747, 24.223], [4.47, 9.496, 23.797], [7.133, 0.745, 22.697], [4.749, 6.534, 18.1], [0.553, 9.407, 20.074], [4.773, 4.684, 17.228], [9.02, 2.273, 19.586], [2.994, 2.496, 22.41], [2.997, 5.994, 22.408], [5.472, 2.587, 20.149], [5.767, 0.747, 24.17], [1.883, 0.745, 22.693], [3.115, 7.756, 18.787], [9.018, 3.103, 16.973], [8.245, 9.496, 22.414], [1.885, 7.745, 22.694], [9.419, 9.994, 19.01], [8.576, 7.743, 24.222], [0.517, 7.747, 24.166], [7.132, 4.245, 22.694], [8.377, 4.862, 13.599], [0.74, 5.936, 20.004], [7.851, 0.847, 18.744], [6.11, 8.879, 16.444], [3.263, 10.078, 11.351], [7.811, 0.515, 16.658], [0.985, 4.136, 16.702], [3.182, 0.9, 17.386], [10.273, 10.215, 16.5], [6.257, 8.611, 12.411], [4.422, 7.739, 20.338], [1.431, 7.018, 14.857], [2.033, 9.474, 15.917], [2.369, 5.502, 12.641], [6.951, 7.829, 20.557], [8.51, 8.188, 16.895], [9.495, 6.969, 14.327], [7.204, 2.298, 14.733], [10.223, 1.652, 13.405], [4.584, 6.687, 13.021], [6.738, 4.474, 16.859], [4.006, 7.892, 15.325], [8.728, 3.67, 11.532]]}, "notes_on_the_results": {"known_limit": "Where our DFT code holds a lanthanide's 4f shell in the core, it uses pslibrary's PAW files with an added f projector. That projector was set by agreement with VASP, so a repeat in VASP isn't wholly independent. "}, "run_times": ["melt and quench of 2 cells with the learned potential PET-MAD, 64 runs (164 atoms): 2,032 to 6,404 s each on 4 vCPUs (AMD EPYC, Intel Xeon).", "r²SCAN relaxation in our DFT code, 127 runs (164 atoms): 385 to 2,608 s each on 16 vCPUs (AMD EPYC, Intel Xeon).", "HSE06 single point in our DFT code, 4 runs (164 atoms): 927 to 1,540 s each on 16 vCPUs (AMD EPYC)."]}